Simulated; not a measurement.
{"formula": "Mn23B3C3", "space_group": "R3m", "property": "orbital make-up of the electronic states", "method": {"name": "r²SCAN, with Löwdin's projections of the states", "program": "our DFT code", "known_error": "In our tests on 61 crystals, our DFT code and VASP agreed within 0.05 eV on a centre and 1 point on a share nine times in ten, but another choice of orbitals often changes a share by 10 to 60% of itself, and typically moves a centre by 0.1 eV, or by 0.3 for an early metal's d and 0.7 for a metal's p."}, "notes": ["Our DFT code projects the states on free atoms' orbitals, made orthogonal by Löwdin's method, and our own script averages over energy, so counts and shares are approximate.", "A shell's centre is the mean energy of the middle 80% of its filled states, over all its element's atoms, and its marks are the means around their 10% and 90% points. Its count includes its share of the bonds, so a formally empty shell has one too.", "Energies are from the Fermi level, and states are counted down to −12 eV, or −17 for B 2p and C 2p. A shell may have gaps between its marks, so its centre is a mean and needn't be a level. Weight in a distant band can pull a mark far out, and the centre too.", "Densities of states are of both spins, and are converged to about 5%, except beside narrow peaks and in dips. Those at the Fermi level are averaged over about 0.1 eV, so beside a steep edge they take in its tail.", "The rest of the states lies in shells that aren't named, such as most elements' outer s, or in no orbital, as between the atoms. Most metals' empty p shells aren't projected on, so their neighbours' counts and shares take in part of that weight.", "The remaining notes are on the crystal's structure and ground state.", "r²SCAN can give a metal moments that are too large, or that the real one lacks, and can choose the wrong order.", "r²SCAN's large moments on Mn made several metals' volumes over 5% too large in our tests."], "caution": "The crystal's structure or ground state is in some doubt; see the notes after the results.", "values": {"filled_shells": {"Mn 3d": {"electrons_per_atom": 5.7, "centre_eV": -2.85, "lower_mark_eV": -4.9, "upper_mark_eV": -0.8}, "B 2p": {"electrons_per_atom": 2.9, "centre_eV": -4.08, "lower_mark_eV": -6.3, "upper_mark_eV": -1.5}, "C 2p": {"electrons_per_atom": 3.6, "centre_eV": -5.14, "lower_mark_eV": -6.8, "upper_mark_eV": -2.2}}, "states_at_the_fermi_level_per_eV_per_atom": 0.59, "mean_states_per_eV_per_atom_in_ranges_from_the_fermi_level": {"−1.5 to 0 eV": 0.7, "−0.3 to 0 eV": 0.53, "0 to 0.3 eV": 0.67, "0 to 1.5 eV": 0.92}, "shares_at_the_fermi_level_percent": {"Mn 3d": 85, "B 2p": 2, "C 2p": 2, "the rest": 12}, "states_at_the_fermi_level_per_eV_per_atom_of_its_element": {"Mn 3d": 0.63, "B 2p": 0.11, "C 2p": 0.093}}, "structure": {"cell": {"a": 7.661, "c": 18.548}, "sites": [["Mn", "3a", 0, 0, 0], ["Mn", "3a", 0, 0, 0.1348], ["Mn", "3a", 0, 0, 0.3728], ["Mn", "3a", 0, 0, 0.5063], ["Mn", "3a", 0, 0, 0.7452], ["Mn", "9b", 0.1168, 0.8832, 0.6364], ["Mn", "9b", 0.1541, 0.8459, 0.212], ["Mn", "9b", 0.1765, 0.8235, 0.9579], ["Mn", "9b", 0.2198, 0.7802, 0.53], ["Mn", "18c", 0.0048, 0.3292, 0.0866], ["B", "9b", 0.1498, 0.8502, 0.3262], ["C", "9b", 0.188, 0.812, 0.8487]], "relaxed_in": "r²SCAN", "starting_structure": "a calculated one from the Materials Project"}, "ground_state": {"method": "r²SCAN", "program": "our DFT code", "energy_above_hull_meV_per_atom": 66, "magnetic_order": "ferrimagnetic"}, "notes_on_the_results": {"notes": ["Within 1.5 eV of the Fermi level the density of states, per eV and atom and averaged over about 0.1 eV, is highest (1.26) at +1.40 eV. Within 1.5 eV of the Fermi level it is lowest (0.54) at −0.20 eV.", "The remaining notes are on the crystal's structure and ground state.", "A non-collinear magnetic order, of which none was calculated, is likely to be lower.", "In its magnetic order, a distortion strains the crystal by up to 0.8% and shifts atoms by up to 0.09 Å, which is averaged out in the structure that is given."]}, "run_times": {"this_property": ["Our DFT code, r²SCAN single point with density of states (29 atoms, 252 k-points, 1,452-point k-mesh for the density of states, spin-polarised): 85 min on 16 vCPUs (Intel Xeon)."]}}